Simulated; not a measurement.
{"formula": "FeClF", "space_group": "P4_2/mmc", "property": "orbital make-up of the electronic states", "method": {"name": "r²SCAN+U (U = 2.5 eV on Fe), with Löwdin's projections of the states", "program": "our DFT code", "known_error": "In our tests on eleven compounds of Cr to Ni, VASP's U, which acts on other orbitals than our DFT code's, gave the d states 1 to 9 points more of the valence edge, in one made the lowest empty state another band's, and moved the d states' centre up by up to 0.4 eV and the anion's p down by up to 0.6 in the five where those were compared, while another choice of orbitals often changes a share by 10 to 60% of itself."}, "notes": ["Our DFT code projects the states on free atoms' orbitals, made orthogonal by Löwdin's method, and our own script averages over energy, so counts and shares are approximate.", "A shell's centre is the mean energy of the middle 80% of its filled states, over all its element's atoms, and its marks are the means around their 10% and 90% points. Its count includes its share of the bonds, so a formally empty shell has one too.", "What a shell has below the lowest energy that is counted, as in the 2s bands of N, O and F, is left out, so its count can be short.", "Energies are from the valence-band top, and states are counted down to −12 eV. A shell may have gaps between its marks, so its centre is a mean and needn't be a level. Weight in a distant band can pull a mark far out, and the centre too.", "The U lowers the filled states of the shell that it acts on and raises the empty ones, so these figures depend on its size.", "The shares of the highest filled and the lowest empty state are means over any states that are degenerate with them. Those within 0.3 eV can differ, since a flatter band nearby can outweigh that state.", "The rest of the states lies in shells that aren't named, such as most elements' outer s, or in no orbital, as between the atoms. Most metals' empty p shells aren't projected on, so their neighbours' counts and shares take in part of that weight.", "The remaining notes are on the crystal's structure and ground state.", "In our tests on five chlorides and bromides, the gap in r²SCAN with a U was up to 1.5 eV too narrow. We have tested no fluoride, whose gap may be several eV too narrow.", "r²SCAN+U can choose the wrong magnetic order, or give one to a crystal that really has none."], "caution": "The crystal's structure or ground state is in some doubt; see the notes after the results.", "values": {"filled_shells": {"Fe 3d": {"electrons_per_atom": 6.2, "centre_eV": -3.15, "lower_mark_eV": -5.7, "upper_mark_eV": -0.3}, "Cl 3p": {"electrons_per_atom": 5.6, "centre_eV": -3.07, "lower_mark_eV": -5.0, "upper_mark_eV": -1.4}, "F 2p": {"electrons_per_atom": 5.7, "centre_eV": -4.53, "lower_mark_eV": -6.6, "upper_mark_eV": -2.6}}, "shares_within_0.3_eV_of_the_valence_band_top_percent": {"Fe 3d": 93, "Cl 3p": 6, "the rest": 1}, "shares_within_0.3_eV_of_the_conduction_band_bottom_percent": {"Fe 3d": 93, "F 2p": 3, "Cl 3p": 1, "the rest": 3}, "shares_of_the_highest_filled_state_percent": {"Fe 3d": 91, "Cl 3p": 8, "the rest": 1}, "shares_of_the_lowest_empty_state_percent": {"Fe 3d": 90, "F 2p": 3, "Cl 3p": 1, "the rest": 6}}, "structure": {"cell": {"a": 3.857, "c": 6.851}, "sites": [["Fe", "2c", 0, 0.5, 0], ["Cl", "2e", 0, 0, 0.25], ["F", "2b", 0.5, 0.5, 0]], "relaxed_in": "r²SCAN+U (U = 2.5 eV on Fe)", "starting_structure": "a guess, made by putting other elements into another crystal's structure, and relaxing or resizing it with learned potentials"}, "ground_state": {"method": "r²SCAN+U", "program": "our DFT code", "energy_above_hull_meV_per_atom": 0, "magnetic_order": "antiferromagnetic"}, "notes_on_the_results": {"notes": ["The remaining notes are on the crystal's structure and ground state.", "The electrons with a U may settle in several states, and this is the lowest that a search found in this cell."]}, "run_times": {"this_property": ["Our DFT code, r²SCAN+U single point with density of states (24 atoms, 4×4×4 k-mesh, 9×9×9 k-mesh for the density of states, spin-polarised): 50 s on 16 vCPUs (Intel Xeon)."]}}